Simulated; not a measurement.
{"formula": "CdIn2Te4", "space_group": "I-4", "property": "the band gap in LAK, TASK, mTASK or HLE17, semilocal stand-ins for a hybrid", "method": {"name": "a meta-GGA made for gaps, starting from the crystal as relaxed in r²SCAN+rVV10", "program": "VASP 6.6.1", "settings": {"functional": "HLE17"}, "run_in": "HLE17", "in_general": "Each meta-GGA is self-consistent on the ground state's structure and magnetic order, without spin–orbit coupling. In our tests against measured gaps, mean errors for s–p semiconductors and wide-gap insulators were: TASK +0.1 and −0.5 eV, mTASK +0.4 and +0.5, LAK −0.2 and −2.4, HLE17 −0.3 and −1.7, and r²SCAN −0.6 and −2.5. All were low for oxides with empty d shells, and TASK averaged −0.7 in oxides and fluorides. VASP gives the levels, and our own scripts find the band edges. Any check in GPAW calls Libxc through a wrapper of our own for LAK and HLE17, and makes some of its PAW files afresh.", "caveats": ["HLE17's authors scaled its exchange and correlation empirically, partly to match semiconductors' measured band gaps, and this crystal may have been among those used."]}, "values": {"band_gap_in_HLE17_in_eV": 1.33, "excess_of_the_least_direct_gap_over_the_band_gap_in_HLE17_in_eV": 0}, "structure": {"cell": {"a": 6.292, "c": 12.475}, "sites": [["Cd", "2a", 0, 0, 0], ["In", "2b", 0, 0, 0.5], ["In", "2c", 0, 0.5, 0.25], ["Te", "8g", 0.2236, 0.2721, 0.6376]], "relaxed_in": "r²SCAN+rVV10", "starting_structure": "a measured one from the Crystallography Open Database"}, "notes_on_the_results": {"notes": ["Band gap in HLE17, by VASP, on the structure that r²SCAN+rVV10 gave: 1.33 eV, direct, at Γ.", "Band gap in r²SCAN+rVV10 itself, by our DFT code in the ground state: 1.34 eV, direct, at Γ."]}, "run_times": {"this_calculation": ["VASP, HLE17 ground state and band-edge search (7 atoms, 36 k-points): 2.0 min on 16 vCPUs (AMD EPYC)."]}}